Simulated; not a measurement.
{"guest": "O", "face": "NiSi(111)", "about": "O on the face and between the atoms under it. That bears on whether it gathers at the face of a growing film of NiSi, or is buried in it. The face was cut from the crystal with a = 5.16, b = 3.36, c = 5.60 Å, with Ni and Si outermost.", "coverage": "1 O atom in the cell, or 1.3 on each nm²", "method": "Plane-wave PAW DFT in VASP 6.6.1, with its usual datasets at 450 eV. rev-vdW-DF2 made the structures, from the proposals of the learned potential PET-MAD. RPBE, BEEF-vdW and r²SCAN+rVV10 are single points on those, with all lengths scaled to each one's own lattice. The face is an ideal one, in a small cell with no other defect, and energies are electronic unless they say otherwise. The slab is Ni36Si40, 10.7 Å thick with its lowest 26 atoms held, in a cell of 0.77 nm² by 24.3 Å. Its k-mesh is 2×3 shifted for structures and 4×5 shifted for energies, which are extrapolated from a Gaussian smearing of 0.2 eV, and have a dipole correction. The slab's runs have no spin, and each state was tested for a magnet from one start in rev-vdW-DF2. As the clean slab relaxed, an atom moved by 0.33 Å from the ideal cut. Against rev-vdW-DF2's, lengths are +1.0% in RPBE, +0.5% in BEEF-vdW, -0.8% in r²SCAN+rVV10. A depth is measured from the surface that a ball of radius 4 Å traces as it rolls over the film's nuclei. An atom is on the face where that is negative, shallow down to 2.15 Å, and deep from there to 4.3 Å.", "search": "PET-MAD relaxed 224 starts of the atom, on the face and under it, and found 55 minima that leave the other atoms on their sites. DFT relaxed the lowest few of each zone, and also started in up to three shallow holes where PET-MAD has no minimum. A zone's state is the lowest that ended there. Any structure in which whole planes of the film had slid was set aside, even if lower, since these values are for the unfaulted film. PET-MAD then tried 96 bands between near minima, and 48 pushes of the atom. A top is the highest saddle that DFT converged on the lowest route that was found between two states, and was followed down on both sides. A route may begin at any site on the face whose depth is less than −0.8 Å, since moves along the face are taken to be easier. A lower state or route may exist, and a hop this near the face needn't have the bulk's barrier. Last, as a test, each buried state with a film atom over 0.6 Å off its clean site was shaken at random, by about 0.08 Å an atom, and relaxed again. One such shake can miss an unstable state.", "known_errors": ["Our check against measurements, mostly quoted ones, had only lone atoms in pure metals, with no halogen and only two on a lattice site. It added the interstitials' zero-point energies. For the deepest H's energy against the enthalpy of solution in the bulk, in 14 cases (H), rev-vdW-DF2 was off by a mean 0.11 eV (24% of their mean size), and by 21% in the changes between them, which met our mark. The first figure is 42% in RPBE, 52% in BEEF-vdW and 23% in r²SCAN+rVV10. For the face's state against the deepest, beside the enthalpy of segregation, in 15 cases (C, S, Si and H), rev-vdW-DF2 was off by a mean 0.29 eV (23% of their mean size), and by 56% in the changes between them, which missed our mark. The first figure is 25% in RPBE, 25% in BEEF-vdW and 30% in r²SCAN+rVV10. Those on a lattice site were off by 0.70 eV (50%) and 0.75 eV (79%), against measurements that we had marked beforehand as weak.", "For the barriers against measured ones, most of which are of diffusion in the bulk and were set beside the inner hop's, in 15 cases (C, H, N and O), rev-vdW-DF2 was off by a mean 0.24 eV (18% of their mean size), and by 34% in the changes between them, which missed our mark. The first figure is 17% in RPBE, 19% in BEEF-vdW and 19% in r²SCAN+rVV10.", "In random samples, the differences between a case's states and tops moved by a mean 0.01 eV (1% of their mean size) and at most 0.10 eV, in 174 cases, with two more k-points each way in rev-vdW-DF2. Lone atoms' formation energies then moved by a mean 0.01 eV (1% of their mean size) and at most 0.14 eV, in 171 cases. The Bader charges' grid wasn't tested.", "Our DFT code, a second code with its own datasets, differed on the energies between states and tops by a mean 0.02 eV (1% of their mean size) and at most 0.14 eV, in 122 cases, and in r²SCAN+rVV10 by a mean 0.02 eV (1% of their mean size) and at most 0.15 eV, in 122 cases. It didn't repeat the formation energies.", "On lattice sites, a larger slab moved those differences in rev-vdW-DF2 by a mean 0.11 eV (13% of their mean size) and at most 0.53 eV, in 18 cases, and the formation energies by a mean 0.09 eV (5% of their mean size) and at most 0.59 eV, in 20 cases.", "Between the atoms, a larger slab moved those differences in rev-vdW-DF2 by a mean 0.08 eV (4% of their mean size) and at most 0.37 eV, in 9 cases, and the formation energies by a mean 0.05 eV (4% of their mean size) and at most 0.20 eV, in 9 cases.", "With three times the starts, on the same potential, 1 of 119 states and 1 of 15 tops were new or over 0.05 eV lower."], "states": {"on the face": {"formation_energy_eV": {"from": "H2O less H2, in the gas", "rev-vdW-DF2": -1.33, "RPBE": -1.0, "BEEF-vdW": -1.26, "r²SCAN+rVV10": -1.45, "range": "0.45 eV, 36% of their mean size", "signs": "agree"}, "in_rev-vdW-DF2": {"depth_Å": -1.28, "height_over_the_clean_face's_outermost_atoms_Å": 0.81, "nearest_neighbours_Å": {"Si": [1.7, 1.71]}, "bader_charge_e": -1.56, "largest_move_of_a_film_atom_Å": 0.12, "strain_energy_of_the_film_without_its_guests_on_the_structures_mesh_eV": 0.09, "wavenumbers_cm-1": "204 540 578", "it_and_its_neighbours_Å": "O 0.00 0.00 0.81; Si 1.32 0.24 -0.24; Si -1.24 -0.61 -0.21"}}, "shallow": {"formation_energy_eV": {"from": "H2O less H2, in the gas", "rev-vdW-DF2": 1.99, "RPBE": 2.54, "BEEF-vdW": 2.33, "r²SCAN+rVV10": 2.06, "range": "0.55 eV, 25% of their mean size", "signs": "agree"}, "energy_over_that_on_the_face_eV": {"rev-vdW-DF2": 3.33, "RPBE": 3.54, "BEEF-vdW": 3.58, "r²SCAN+rVV10": 3.52, "range": "0.25 eV, 7% of their mean size", "signs": "agree"}, "in_rev-vdW-DF2": {"depth_Å": 1.96, "height_over_the_clean_face's_outermost_atoms_Å": -2.33, "nearest_neighbours_Å": {"Si": [1.77, 1.77], "Ni": [1.97, 2.01]}, "bader_charge_e": -1.52, "largest_move_of_a_film_atom_Å": 1.24, "strain_energy_of_the_film_without_its_guests_on_the_structures_mesh_eV": 2.4, "wavenumbers_cm-1": "395 438 546", "it_and_its_neighbours_Å": "O 0.00 0.00 -2.33; Si -1.53 0.62 -2.95; Si 1.28 -1.02 -3.02; Ni 0.86 1.74 -2.62; Ni 0.01 -0.76 -0.47"}}, "deep": {"formation_energy_eV": {"from": "H2O less H2, in the gas", "rev-vdW-DF2": 1.78, "RPBE": 2.29, "BEEF-vdW": 2.01, "r²SCAN+rVV10": 1.83, "range": "0.51 eV, 26% of their mean size", "signs": "agree"}, "energy_over_that_on_the_face_eV": {"rev-vdW-DF2": 3.11, "RPBE": 3.29, "BEEF-vdW": 3.27, "r²SCAN+rVV10": 3.29, "range": "0.18 eV, 6% of their mean size", "signs": "agree"}, "in_rev-vdW-DF2": {"depth_Å": 2.46, "height_over_the_clean_face's_outermost_atoms_Å": -2.81, "nearest_neighbours_Å": {"Si": [1.72, 1.99], "Ni": [2.01, 2.12, 2.12]}, "bader_charge_e": -1.46, "largest_move_of_a_film_atom_Å": 0.62, "strain_energy_of_the_film_without_its_guests_on_the_structures_mesh_eV": 1.46, "wavenumbers_cm-1": "297 356 539", "it_and_its_neighbours_Å": "O 0.00 0.00 -2.81; Si -0.83 -1.34 -2.13; Si -0.31 1.97 -2.79; Ni 1.13 -1.08 -4.07; Ni -1.43 0.42 -4.31; Ni 1.14 0.69 -1.16"}}}, "barriers": {"rates": "By transition-state theory for one atom, at kT/h over the highest in free energy of the top and the two states, with no tunnelling or count of equivalent paths. Only that atom vibrates, harmonically and as in rev-vdW-DF2, with modes under 50 cm⁻¹ raised to that. At a top it has the two modes across its own motion.", "°C": [200, 300, 400], "from the face to the shallow state": {"route": "PET-MAD's route has 7 saddles, of which DFT tried the highest 4. DFT tried the tops of 3 routes.", "inward": {"barrier_eV": {"rev-vdW-DF2": 3.53, "RPBE": 3.6, "BEEF-vdW": 3.66, "r²SCAN+rVV10": 3.72, "range": "0.19 eV, 5% of their mean size"}, "rev-vdW-DF2_zero_point_change_to_the_top_eV": -0.02, "rev-vdW-DF2_prefactor_at_300_°C_per_s": "5.4e+12", "log10_rate_constant_per_s": {"rev-vdW-DF2": [-24.7, -18.1, -13.5], "RPBE": [-25.5, -18.8, -14.1], "BEEF-vdW": [-26.1, -19.3, -14.5], "r²SCAN+rVV10": [-26.7, -19.8, -14.9], "range": [2.0, 1.7, 1.4]}}, "outward": {"barrier_eV": {"rev-vdW-DF2": 0.2, "RPBE": 0.06, "BEEF-vdW": 0.08, "r²SCAN+rVV10": 0.2, "range": "0.14 eV, 104% of their mean size"}, "rev-vdW-DF2_zero_point_change_to_the_top_eV": -0.02, "rev-vdW-DF2_prefactor_at_300_°C_per_s": "7.5e+12", "log10_rate_constant_per_s": {"rev-vdW-DF2": [10.9, 11.3, 11.5], "RPBE": [12.4, 12.5, 12.6], "BEEF-vdW": [12.3, 12.4, 12.5], "r²SCAN+rVV10": [10.9, 11.3, 11.6], "range": [1.5, 1.2, 1.1]}}, "top_in_rev-vdW-DF2": {"depth_Å": 2.08, "height_over_the_clean_face's_outermost_atoms_Å": -2.26, "nearest_neighbours_Å": {"Si": [1.74, 1.74], "Ni": [1.97]}, "bader_charge_e": -1.55, "largest_move_of_a_film_atom_Å": 1.98, "strain_energy_of_the_film_without_its_guests_on_the_structures_mesh_eV": 2.88, "wavenumbers_cm-1": "411 593", "it_and_its_neighbours_Å": "O 0.00 0.00 -2.26; Si 1.23 -1.00 -2.98; Si -1.50 0.60 -2.91; Ni 0.85 1.74 -2.64"}, "minima_on_its_two_sides_in_rev-vdW-DF2": {"outer": {"is": "with one of the film's atoms moved by over 1.5 Å", "depth_Å": 2.25, "eV_against_the_top_on_the_structures_mesh": -0.25}, "inner": {"is": "shallow", "depth_Å": 1.95, "eV_against_the_top_on_the_structures_mesh": -0.21}}}, "from the shallow state to the deep state": {"route": "PET-MAD's route has 5 saddles, of which DFT tried the highest 2. DFT tried the tops of 3 routes.", "inward": {"no_single_barrier_or_rate": "In rev-vdW-DF2 on the structures' mesh, the route passes a minimum 0.38 eV under this state, at a depth of 2.0 Å, from which it has to climb 0.69 eV. That minimum would hold the atom, and the top's height wouldn't give the time that this way takes.", "top_over_this_state_eV": {"rev-vdW-DF2": 0.45, "RPBE": 0.38, "BEEF-vdW": 0.34, "r²SCAN+rVV10": 0.48, "range": "0.14 eV, 34% of their mean size"}}, "outward": {"no_single_barrier_or_rate": "In rev-vdW-DF2 on the structures' mesh, the route passes a minimum 0.38 eV under this state, at a depth of 1.5 Å, from which it has to climb 1.01 eV. That minimum would hold the atom, and the top's height wouldn't give the time that this way takes.", "top_over_this_state_eV": {"rev-vdW-DF2": 0.66, "RPBE": 0.63, "BEEF-vdW": 0.66, "r²SCAN+rVV10": 0.72, "range": "0.09 eV, 13% of their mean size"}}, "top_in_rev-vdW-DF2": {"depth_Å": 2.11, "height_over_the_clean_face's_outermost_atoms_Å": -2.33, "nearest_neighbours_Å": {"Si": [1.76, 1.78], "Ni": [1.97, 2.03]}, "bader_charge_e": -1.53, "largest_move_of_a_film_atom_Å": 1.64, "strain_energy_of_the_film_without_its_guests_on_the_structures_mesh_eV": 2.71, "wavenumbers_cm-1": "393 480", "it_and_its_neighbours_Å": "O 0.00 0.00 -2.33; Si 1.25 -0.98 -3.08; Si -1.56 0.65 -2.90; Ni 0.79 1.79 -2.57; Ni 0.52 -0.23 -0.38"}, "minima_on_its_two_sides_in_rev-vdW-DF2": {"outer": {"is": "shallow", "depth_Å": 1.94, "eV_against_the_top_on_the_structures_mesh": -0.42}, "inner": {"is": "with one of the film's atoms moved by over 1.5 Å", "depth_Å": 2.0, "eV_against_the_top_on_the_structures_mesh": -0.8}}}}, "doubts": ["Some of these results are doubtful; see the notes after them."], "notes_on_the_results": {"doubts": ["The shallow state has one of the film's atoms 1.2 Å off its site, so its energy includes that rearrangement.", "The shallow state isn't the lowest that was found. A structure with one of the film's atoms moved by over 1.5 Å lies 1.08 eV lower, in rev-vdW-DF2 on the structures' mesh, and such structures weren't sought for themselves.", "The top before the shallow state is mainly a motion of other atoms than the one that goes in, so its prefactors are rough.", "The top before the deep state has a minimum on its inner side that lies 0.17 eV under that side's state, so the barrier from there is that much higher.", "The top before the deep state is mainly a motion of other atoms than the one that goes in, so its prefactors are rough."]}, "run_times": ["rev-vdW-DF2 single points on a crystal at several volumes in VASP (8 atoms): 1,259 s on 16 vCPUs (AMD EPYC).", "RPBE single points on a crystal at several volumes in VASP (8 atoms): 200 s on 16 vCPUs (AMD EPYC).", "BEEF-vdW single points on a crystal at several volumes in VASP (8 atoms): 592 s on 16 vCPUs (AMD EPYC).", "r²SCAN+rVV10 single points on a crystal at several volumes in VASP (8 atoms): 719 s on 16 vCPUs (AMD EPYC).", "a search with the learned potential PET-MAD, 6 runs (76 to 77 atoms): 24 to 6,981 s each on 16 vCPUs (AMD EPYC, Intel Xeon).", "rev-vdW-DF2 relaxation of a slab in VASP, with the learned potential PET-MAD choosing the steps, 17 runs (76 to 77 atoms): 378 to 2,687 s each on 16 vCPUs (AMD EPYC, Intel Xeon).", "rev-vdW-DF2 single point on a slab in VASP, with Bader's charges by critic2, 8 runs (76 to 77 atoms): 589 to 1,035 s each on 16 vCPUs (AMD EPYC).", "RPBE, BEEF-vdW and r²SCAN+rVV10 single points on a slab in VASP, 6 runs (76 to 77 atoms): 2,831 to 6,017 s each on 16 vCPUs (AMD EPYC, Intel Xeon).", "rev-vdW-DF2 test for spin in VASP (76 atoms): 4,757 s on 16 vCPUs (AMD EPYC).", "rev-vdW-DF2 test for spin, force constants of a guest, and single point without it in VASP, 5 runs (77 atoms): 2,815 to 7,690 s each on 16 vCPUs (AMD EPYC, Intel Xeon).", "rev-vdW-DF2 search for a saddle in VASP, with the learned potential PET-MAD choosing the steps, 15 runs (77 atoms): 734 to 1,874 s each on 16 vCPUs (AMD EPYC, Intel Xeon).", "rev-vdW-DF2 relaxations from a saddle's two sides in VASP, with the learned potential PET-MAD choosing the steps, 4 runs (77 atoms): 1,787 to 2,652 s each on 16 vCPUs (AMD EPYC, Intel Xeon).", "rev-vdW-DF2 band between two minima in VASP, with the learned potential PET-MAD choosing the steps (77 atoms): 1,769 s on 32 vCPUs (AMD EPYC).", "rev-vdW-DF2 relaxation of a molecule, and its single points in four functionals, in VASP, 2 runs (2 to 3 atoms): 132 to 209 s each on 16 vCPUs (AMD EPYC)."]}